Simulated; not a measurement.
{"formula": "Sr2AmO4", "space_group": "Pbam", "property": "Bader charges", "method": {"name": "r²SCAN, with Bader's analysis of the density", "program": "our DFT code", "known_error": "In our tests on over 100 crystals, our DFT code's and VASP's mean charges of an element differed by 0.01 e in the median, and by about 0.3 e at most, in perchlorates, where our DFT code's match a calculation with all the electrons."}, "notes": ["A Bader charge is not an oxidation state: in a salt it's usually smaller, and in an alloy it also counts how the atoms share the space.", "Our own script averages the atoms' charges, and gives any maximum of the density on a bond between two like atoms of a non-metal or metalloid to those atoms.", "The values leave out spin–orbit coupling.", "The remaining notes are on the crystal's structure and ground state.", "Nearly all the compounds of Am from which the hull is built are copies of like elements' compounds, so a missing competing phase is likelier than usual.", "A partly filled 5f shell has several states in r²SCAN, and a calculation can end in one that is up to 0.1 eV per atom above the lowest, with another gap and another ranking of the magnetic orders. In our tests against measurement, r²SCAN bound trivalent americium too weakly, by about 0.8 eV for each Am atom, and tetravalent by 0.4. So it can make americium divalent where it really isn't.", "r²SCAN puts the filled 5f levels of americium too high and the empty ones too low, so the real gap may be much wider than r²SCAN's, as it was by 1.5 to 2 eV in our tests of three dioxides.", "With spin–orbit coupling a gap in r²SCAN is usually too narrow, so it needn't be nearer the real one than the gap without.", "r²SCAN can choose the wrong magnetic order, or give one to a crystal that really has none."], "caution": "The crystal's structure or ground state is in some doubt; see the notes after the results.", "values": {"mean_charges_e": {"Sr": 1.57, "Am": 2.26, "O": -1.35}, "mean_basin_volumes_Å3": {"Sr": 16.9, "Am": 16.3, "O": 15.6}}, "structure": {"cell": {"a": 6.102, "b": 10.221, "c": 3.609}, "sites": [["Sr", "4g", 0.0658, 0.3201, 0], ["Am", "2b", 0, 0, 0.5], ["O", "4g", 0.2221, 0.0459, 0], ["O", "4h", 0.141, 0.8072, 0.5]], "relaxed_in": "r²SCAN", "starting_structure": "a guess, made by putting other elements into another crystal's structure, with its cell estimated from like compounds, by learned potentials and a fit to DFT's volumes"}, "ground_state": {"method": "r²SCAN", "program": "our DFT code", "energy_above_hull_meV_per_atom": 0, "magnetic_order": "antiferromagnetic"}, "notes_on_the_results": {"notes": ["The remaining notes are on the crystal's structure and ground state.", "The ground state's moments on americium are the spins alone, without the orbital moments that spin–orbit coupling brings. The real moments on americium, and their order, may be quite different, or they may vanish."]}, "run_times": {"this_property": ["Our DFT code, r²SCAN single point with Bader charges (28 atoms, 192 k-points, spin-polarised): 1.9 min on 16 vCPUs (Intel Xeon)."]}}